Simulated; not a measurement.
{"fragment": "NiCl", "formula": "NiCl", "covered_by": "AlCl*, 7 in the cell, or 7.5 a nm²", "face": "NiAl(110)", "about": "Part of a network of reactions for the thermal atomic layer deposition of NiAl on itself. The slab was cut from the crystal at rev-vdW-DF2's lattice (a = 2.881 Å), and is 6.2 Å thick, with its lowest 50% of atoms held and Al and Ni outermost. In rev-vdW-DF2 it had the lowest surface energy of 8 endings of 5 low-index faces that aren't polar, each in its smallest cell, at chemical potentials midway between those of the film's equilibria with its two neighbouring solids. In rev-vdW-DF2's tests of this slab with Cl, CO and an adatom, a finer k-mesh than the energies' moved an energy of adsorption by up to 0.02 eV (1.2%), a wider cell (where the site was the same) by 0.01 eV (1.1%), and more held layers by 0.04 eV (2.9%), where the percentages are of those energies' mean size.", "method": "Plane-wave PAW DFT in our DFT code. rev-vdW-DF2 made the structures and vibrations, from starts that learned potentials proposed, and r²SCAN+rVV10, optB88-vdW and RPBE are single points on those structures. optB88-vdW is close kin to rev-vdW-DF2, so their agreement shows little. RPBE has no dispersion, so it binds large fragments too weakly, to the slab and to each other. A star marks what is adsorbed. Energies are electronic, with no zero-point energy unless they say so. PET-MAD ran with D3 dispersion. The slab is Al32Ni32, with its lowest 32 atoms held, in a cell of 0.94 nm² by 25 Å, with a dipole correction. Its k-mesh is 2×2 shifted for structures and 3×3 for energies, which are extrapolated from a Gaussian smearing of 0.2 eV. Each energy had a search for lower electronic states. rev-vdW-DF2's also tested for a magnet, and the other methods have spin only where it found one. In a bond or a structure the slab's atoms are marked (s) and the layer's (l), and z is from the slab's highest atom under the layer alone. Atoms count as bonded within 1.22 times the sum of their covalent radii plus 0.1 Å, and hollows of different stacking aren't told apart. Wavenumbers are with the slab held still, so by the reduced mass the stretch of a bond to one of its atoms is too low, by up to about half where that atom is much the lighter. The layer is held still too, so the stretch of a heavy atom's bond to one of its light atoms can be several times too low. The layer's copies are spectators, and whatever the equation names is added to them. Every structure has that same count, which stay whole on the slab but are arranged anew, and its energy is taken against the layer alone, as its own search arranged it, which needn't be the lowest way. What is added can squeeze the spectators into the rest of a small cell, which can cost more than on a wide face at this coverage. Only a metal atom that is added, bare or in a complex, may bond to spectators, and not if one of its ligands is their like. Any other bond to one counts as another species, and so as another step. Whether such a layer would form, or last at a process's temperature, isn't tested here.", "the_layer_alone_in_rev-vdW-DF2": {"copies_by_their_bonds": {"Al to 2 Al and 2 Ni": 7}, "contacts_of_bonding_length_between_copies": {"Al–Cl": 6, "Al–Al": 6}}, "known_errors": ["Against 9 binding energies of H, O and small molecules on Ru, Rh and Ir, derived from measurements, the mean absolute error was 0.33 eV (29% of the mean size) in rev-vdW-DF2, 0.49 (43%) in r²SCAN+rVV10, 0.33 (29%) in optB88-vdW and 0.29 (25%) in RPBE. In rev-vdW-DF2, all of them were too strong. RPBE's error is mostly that of NH₃ and two alkanes, which it binds too weakly or not at all. In rev-vdW-DF2, 7 differences between them of over 0.2 eV (0.61 on average) were 25% off, and 100% had the right sign. So rev-vdW-DF2 missed our pass mark (0.2 eV and 25%, with differences under 50% off and 85% right in sign). Trends between faces are barely tested. No measured case had a halogen, a precursor or a large ligand, or was on Mo or a compound.", "In all 26 whole reactions that were checked against tabulated enthalpies (of metal halides, carbonyls and RuO₄), all four methods put the way from the gaseous precursor to the film too far uphill, by a mean 1.6 to 1.9 eV a molecule (47% to 57% of the mean size). Their spread doesn't show this error, and how it's shared among the steps is unknown.", "That check is of clean faces. Among spectators only two values were checked, water's binding among O on Ru and CO's barrier to burning among O on Rh (with 0.44 of a layer, against the measured 0.5), and the mean absolute error was 0.18 eV (20% of the mean size) in rev-vdW-DF2, 0.33 (37%) in r²SCAN+rVV10, 0.18 (21%) in optB88-vdW and 0.27 (30%) in RPBE. These are too few for a pass.", "A lower arrangement may exist. A fragment that is no step's reactant has seldom had such a start.", "Of 161 random states and tops on covered faces, a search twice as long from another seed found one lower by over 0.1 eV for 29 (18%), by 1.12 eV at most, and only a higher one for 25. It found one for 1 of the 2 that had none.", "In 14 random cases with no spin in the narrower cells, VASP's r²SCAN+rVV10 gave the saddles' heights over their two ends within 0.008 eV of this program's on average (1.0% of their mean size), and 0.04 eV at worst."], "search": "The learned potential PET-MAD relaxed 56 starts, and then 32 changes to the lowest. Some were set aside, as it bonded to a spectator (38 starts); a spectator broke up (9 starts); a spectator rose out of contact with the slab (5 starts). Another learned potential relaxed the lowest again. DFT relaxed 3 of the proposed structures.", "reaction": "Ni(solid) + HCl(g) → NiCl* + 0.5 H2(g)", "its_energy_eV": {"covered": {"rev-vdW-DF2": 0.12, "r²SCAN+rVV10": 0.25, "optB88-vdW": 0.04, "RPBE": 0.56, "range": "0.52 eV, 214% of their mean size (0.21 eV without RPBE)", "signs": "agree"}, "clean": {"rev-vdW-DF2": -0.48, "r²SCAN+rVV10": -0.39, "optB88-vdW": -0.59, "RPBE": -0.21}}, "rise_from_the_clean_face_eV": {"rev-vdW-DF2": 0.6, "r²SCAN+rVV10": 0.64, "optB88-vdW": 0.63, "RPBE": 0.78, "range": "0.18 eV, 27% of their mean size (0.04 eV without RPBE)", "signs": "agree"}, "in_rev-vdW-DF2": {"bonded": "Ni to 2 Al and 2 Ni; Cl to 1 Ni; Ni to a spectator's Al (×2)", "bonded_on_the_clean_face": "Ni to 2 Al and 2 Ni; Cl to 1 Al", "bonds_to_the_slab_Å": {"Ni1–Al(s)": [2.42, 2.75], "Ni1–Ni(s)": [2.44, 2.5], "Cl2–Ni(s)": [2.42]}, "own_bonds_Å": {"Ni1–Cl2": 2.17}, "bader_charge_e": -1.55, "bader_charges_e": {"Ni1": -1.03, "Cl2": -0.52}, "work_function_eV": {"the_layer_alone": 4.72, "with_it": 5.27}, "wavenumbers_cm-1": "55 108 147 162 195 323", "to_the_nearest_spectators_Å": ["Ni1–Al(l) 2.35", "Ni1–Al(l) 2.45", "Ni1–Cl(l) 3.88"], "structure_Å": "Ni1 0.00 0.00 1.57; Cl2 -1.01 -1.76 2.33; Al(s) -1.49 0.87 -0.12; Al(s) 1.67 -1.36 -0.14; Ni(s) 1.04 1.02 -0.39; Ni(s) -0.86 -1.66 -0.09; Al(l) -0.90 1.51 3.12; Al(l) 1.23 2.11 1.68; Cl(l) 3.34 -0.94 3.31"}, "run_times": ["a search for a fragment's layers with the learned potential PET-MAD (88 atoms): 1,740 s on 16 vCPUs (AMD EPYC).", "anneals by molecular dynamics, and relaxations with a learned potential, and not DFT (78 atoms): 109 s on one shared H100.", "relaxations with a learned potential, and not DFT, 2 runs (78 to 80 atoms): 1 to 2 s each on one shared H100.", "rev-vdW-DF2 relaxation of a slab in our DFT code, 8 runs (78 to 80 atoms): 44 to 124 s each on 16 vCPUs (AMD EPYC, Intel Xeon).", "rev-vdW-DF2 single point on a slab in our DFT code, with a search for lower electronic states, 3 runs (78 to 80 atoms): 18 to 238 s each on 16 vCPUs (AMD EPYC, Intel Xeon).", "a search for a fragment's poses with the learned potential PET-MAD (66 atoms): 94 s on 16 vCPUs (AMD EPYC).", "a search for a fragment's poses among spectators with the learned potential PET-MAD (80 atoms): 456 s on 16 vCPUs (AMD EPYC).", "r²SCAN+rVV10 single point on a slab in our DFT code, with a search for lower electronic states, 2 runs (78 to 80 atoms): 117 to 199 s each on 16 vCPUs (AMD EPYC).", "optB88-vdW single point on a slab in our DFT code, with a search for lower electronic states, 2 runs (78 to 80 atoms): 42 to 59 s each on 16 vCPUs (AMD EPYC, Intel Xeon).", "RPBE single point on a slab in our DFT code, with a search for lower electronic states, 2 runs (78 to 80 atoms): 25 to 33 s each on 16 vCPUs (AMD EPYC).", "rev-vdW-DF2 force constants of an adsorbate by finite differences in our DFT code (80 atoms): 223 s on 16 vCPUs (Intel Xeon)."]}